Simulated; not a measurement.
{"formula": "Mg2SiO4", "space_group": "Pnma", "property": "the band gap as a Kohn–Sham gap plus an explicit derivative discontinuity", "method": {"name": "the GLLB-SC potential, starting from the crystal as relaxed in r²SCAN", "program": "GPAW 26.7.0", "run_in": "GLLB-SC", "in_general": "Kuisma and colleagues' potential (2010) models exact exchange, and jumps when an electron is added. It runs self-consistently on the ground state's structure, in any antiferromagnetic order, without spin–orbit coupling. Against measured gaps (Tran and Blaha's list, 2017), at measured cells, ours err by 0.35 eV without bias for 29 common s–p semiconductors. They average 0.8 eV too high for 19 wide-gap insulators, and 0.9 too low for four copper(I) compounds. GPAW gives the levels and the discontinuity, and our own scripts find the band edges. Any check in JDFTx uses pseudopotentials from an atomic solver of our own, since it can't read GPAW's files."}, "values": {"band_gap_in_GLLB-SC_in_eV": 8.58, "excess_of_the_least_direct_gap_over_the_band_gap_in_GLLB-SC_in_eV": 0}, "structure": {"cell": {"a": 10.183, "b": 5.974, "c": 4.752}, "sites": [["Mg", "4a", 0, 0, 0], ["Mg", "4c", 0.2233, 0.25, 0.4911], ["Si", "4c", 0.4062, 0.25, 0.9259], ["O", "4c", 0.0535, 0.25, 0.722], ["O", "4c", 0.4084, 0.25, 0.266], ["O", "8d", 0.163, 0.5326, 0.2765]], "relaxed_in": "r²SCAN", "starting_structure": "a measured one from the Crystallography Open Database"}, "notes_on_the_results": {"notes": ["Band gap in GLLB-SC, by GPAW, on the structure that r²SCAN gave: 8.58 eV, direct, at Γ.", "The Kohn–Sham levels lie 6.17 eV apart, and the derivative discontinuity raises the empty ones by 2.41 eV.", "Band gap in r²SCAN itself, by our DFT code in the ground state: 5.66 eV, direct, at Γ."]}, "run_times": {"this_calculation": ["GPAW, GLLB-SC ground state and band-edge search (28 atoms, 36 k-points): 7.6 min on 16 vCPUs (Intel Xeon)."]}}